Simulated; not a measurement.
{"formula": "Zr2WO4(PO4)2", "space_group": "Pbcn", "property": "Bader charges", "method": {"name": "r²SCAN, with Bader's analysis of the density", "program": "our DFT code", "known_error": "In our tests on over 100 crystals, our DFT code's and VASP's mean charges of an element differed by 0.01 e in the median, and by about 0.3 e at most, in perchlorates, where our DFT code's match a calculation with all the electrons."}, "notes": ["Sites are numbered by element in the order of the structure's list, and are given only where an element's atoms differ by 0.05 e or more.", "A Bader charge is not an oxidation state: in a salt it's usually smaller, and in an alloy it also counts how the atoms share the space.", "Our own script averages the atoms' charges, and gives any maximum of the density on a bond between two like atoms of a non-metal or metalloid to those atoms.", "The values leave out spin–orbit coupling.", "The remaining notes are on the crystal's structure and ground state.", "In a wide-gap oxide of Ti, V, Nb, Ta, Mo or W, the gap in r²SCAN is typically 0 to 15% below the measured edge of absorption, by our tests."], "structure": {"cell": {"a": 12.385, "b": 9.23, "c": 9.407}, "sites": [["Zr", "8d", 0.1307, 0.226, 0.0479], ["W", "4c", 0, 0.5384, 0.25], ["P", "8d", 0.1433, 0.1169, 0.3947], ["O", "8d", 0.0279, 0.1698, 0.4168], ["O", "8d", 0.0701, 0.3503, 0.8727], ["O", "8d", 0.0939, 0.4263, 0.1602], ["O", "8d", 0.1517, 0.0449, 0.9289], ["O", "8d", 0.1764, 0.1412, 0.239], ["O", "8d", 0.2192, 0.2008, 0.4935]], "relaxed_in": "r²SCAN", "starting_structure": "a calculated one from the Materials Project"}, "values": {"mean_charges_e": {"Zr": 2.82, "W": 3.02, "P": 3.92, "O": -1.37}, "charges_of_unlike_sites_e": {"O1": -1.52, "O2": -1.12, "O3": -1.11, "O4": -1.5, "O5": -1.49, "O6": -1.5}, "mean_basin_volumes_Å3": {"Zr": 10.2, "W": 12.2, "P": 2.8, "O": 17.9}}, "ground_state": {"method": "r²SCAN", "program": "our DFT code", "energy_above_hull_meV_per_atom": 5, "magnetic_order": "none"}, "notes_on_the_results": {"notes": ["The basins leave out 6% of the cell, where the density is under 0.001 electrons per bohr³."]}, "run_times": {"this_property": ["Our DFT code, r²SCAN single point with Bader charges (68 atoms, 36 k-points): 67 s on 16 vCPUs (AMD EPYC)."]}}